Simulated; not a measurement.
{"series": "Core levels after adsorption of compounds of Co on bare Cu(111)", "what_changes": "the ligands", "about": "These values are gathered from the members' own records, and the series may have further members that aren't given here. A pair of members is compared in the methods that have both. The methods disagree on it if two put it in opposite orders, each by more than any stated margin, and it's otherwise too close to tell if one is within that margin. Signs are counted likewise. A percentage is null where the mean size is within the margin. Agreement between methods doesn't show that they're right.", "quantities": [{"quantity": "Co 2p3/2 binding energy from the Fermi level, in eV", "methods_and_checks": ["Plane-wave PAW DFT in VASP 6.6.1, as the difference of total energies with and without a core hole, corrected on a surface for the hole's periodic images. Each functional takes the same structure, which r²SCAN+rVV10 in our DFT code relaxed, mostly from a learned potential's proposal. Each element's binding energies are tied to one measured line, so the functionals' agreement on their size shows little, and it's their changes between members that test them. The runs have a frozen core, and on our test molecules r²SCAN's 2p shifts of Al, Si, P and S were on average 6 to 7% larger than all-electron PySCF's, by up to 0.6 eV, and some metals' were off by as large a share or more. A small shift whose initial- and final-state parts nearly cancel can be off by a larger one. A member with unlike atoms of an element gives the sort that its note names. Unless the quantity names an element, that atom can be of another element from one member to the next, as the one that binds comes first. Outside metals each face has its own zero, its vacuum level, so a change of binding energy between faces includes that of their potentials, and spectra wouldn't show it as it stands. Members can differ in their site and coverage, and their own records have the known errors."], "members": [{"member": "Co(CO)3(NO)", "note": "2p3/2 of Co in Co(CO)3(NO), bonded to 3 C and N, and to 3 Cu of the surface; its sort is unchecked against measurements", "r²SCAN": 779.6, "RPBE": 779.63, "PBEsol": 779.63}, {"member": "CoCp(CO)2", "note": "2p3/2 of Co in CoCp(CO)2, bonded to 7 C, and to Cu of the surface; its sort is unchecked against measurements", "r²SCAN": 779.09, "RPBE": 779.12, "PBEsol": 779.17}], "agreement": {"margin": 0.1, "all methods": {"on_each_member's_sign": {"agree": 2, "disagree": 0}, "on_each_pair's_order": {"agree": 1, "disagree": 0}}, "RPBE against r²SCAN": {"on_each_member's_sign": {"agree": 2, "disagree": 0}, "on_each_pair's_order": {"agree": 1, "disagree": 0}, "mean_difference": 0.03, "mean_absolute_difference_as_percent_of_the_mean_size": 0.0, "mean_absolute_difference_in_changes_between_members_as_percent_of_their_mean_size": 0.0}, "PBEsol against r²SCAN": {"on_each_member's_sign": {"agree": 2, "disagree": 0}, "on_each_pair's_order": {"agree": 1, "disagree": 0}, "mean_difference": 0.055, "mean_absolute_difference_as_percent_of_the_mean_size": 0.0, "mean_absolute_difference_in_changes_between_members_as_percent_of_their_mean_size": 9.8}}}, {"quantity": "shift of the named atom's line from the free molecule's, in eV", "methods_and_checks": ["Plane-wave PAW DFT in VASP 6.6.1, as the difference of total energies with and without a core hole, corrected on a surface for the hole's periodic images. Each functional takes the same structure, which r²SCAN+rVV10 in our DFT code relaxed, mostly from a learned potential's proposal. Each element's binding energies are tied to one measured line, so the functionals' agreement on their size shows little, and it's their changes between members that test them. The runs have a frozen core, and on our test molecules r²SCAN's 2p shifts of Al, Si, P and S were on average 6 to 7% larger than all-electron PySCF's, by up to 0.6 eV, and some metals' were off by as large a share or more. A small shift whose initial- and final-state parts nearly cancel can be off by a larger one. A member with unlike atoms of an element gives the sort that its note names. Unless the quantity names an element, that atom can be of another element from one member to the next, as the one that binds comes first. Outside metals each face has its own zero, its vacuum level, so a change of binding energy between faces includes that of their potentials, and spectra wouldn't show it as it stands. Members can differ in their site and coverage, and their own records have the known errors."], "members": [{"member": "Co(CO)3(NO)", "note": "2p3/2 of Co in Co(CO)3(NO), bonded to 3 C and N, and to 3 Cu of the surface; counted from free Co(CO)3(NO)'s Co bonded to N and 3 C; its sort is unchecked against measurements", "r²SCAN": -3.31, "RPBE": -3.34, "PBEsol": -3.14}, {"member": "CoCp(CO)2", "note": "2p3/2 of Co in CoCp(CO)2, bonded to 7 C, and to Cu of the surface; counted from free CoCp(CO)2's Co bonded to 7 C; its sort is unchecked against measurements", "r²SCAN": -2.53, "RPBE": -2.6, "PBEsol": -2.34}], "agreement": {"margin": 0.1, "all methods": {"on_each_member's_sign": {"agree": 2, "disagree": 0}, "on_each_pair's_order": {"agree": 1, "disagree": 0}}, "RPBE against r²SCAN": {"on_each_member's_sign": {"agree": 2, "disagree": 0}, "on_each_pair's_order": {"agree": 1, "disagree": 0}, "mean_difference": -0.05, "mean_absolute_difference_as_percent_of_the_mean_size": 1.7, "mean_absolute_difference_in_changes_between_members_as_percent_of_their_mean_size": 5.1}, "PBEsol against r²SCAN": {"on_each_member's_sign": {"agree": 2, "disagree": 0}, "on_each_pair's_order": {"agree": 1, "disagree": 0}, "mean_difference": 0.18, "mean_absolute_difference_as_percent_of_the_mean_size": 6.2, "mean_absolute_difference_in_changes_between_members_as_percent_of_their_mean_size": 2.6}}}, {"quantity": "O 1s binding energy from the Fermi level, in eV", "methods_and_checks": ["Plane-wave PAW DFT in VASP 6.6.1, as the difference of total energies with and without a core hole, corrected on a surface for the hole's periodic images. Each functional takes the same structure, which r²SCAN+rVV10 in our DFT code relaxed, mostly from a learned potential's proposal. Each element's binding energies are tied to one measured line, so the functionals' agreement on their size shows little, and it's their changes between members that test them. The runs have a frozen core, and on our test molecules r²SCAN's 2p shifts of Al, Si, P and S were on average 6 to 7% larger than all-electron PySCF's, by up to 0.6 eV, and some metals' were off by as large a share or more. A small shift whose initial- and final-state parts nearly cancel can be off by a larger one. A member with unlike atoms of an element gives the sort that its note names. Unless the quantity names an element, that atom can be of another element from one member to the next, as the one that binds comes first. Outside metals each face has its own zero, its vacuum level, so a change of binding energy between faces includes that of their potentials, and spectra wouldn't show it as it stands. Members can differ in their site and coverage, and their own records have the known errors."], "members": [{"member": "Co(CO)3(NO)", "note": "1s of O in Co(CO)3(NO), bonded to N, and to Cu of the surface; its sort is unchecked against measurements", "r²SCAN": 530.29, "RPBE": 530.38, "PBEsol": 530.55}, {"member": "CoCp(CO)2", "note": "1s of O in CoCp(CO)2, bonded to C; its sort is unchecked against measurements", "r²SCAN": 531.69, "RPBE": 531.66, "PBEsol": 531.75}], "agreement": {"margin": 0.1, "all methods": {"on_each_member's_sign": {"agree": 2, "disagree": 0}, "on_each_pair's_order": {"agree": 1, "disagree": 0}}, "RPBE against r²SCAN": {"on_each_member's_sign": {"agree": 2, "disagree": 0}, "on_each_pair's_order": {"agree": 1, "disagree": 0}, "mean_difference": 0.03, "mean_absolute_difference_as_percent_of_the_mean_size": 0.0, "mean_absolute_difference_in_changes_between_members_as_percent_of_their_mean_size": 8.6}, "PBEsol against r²SCAN": {"on_each_member's_sign": {"agree": 2, "disagree": 0}, "on_each_pair's_order": {"agree": 1, "disagree": 0}, "mean_difference": 0.16, "mean_absolute_difference_as_percent_of_the_mean_size": 0.0, "mean_absolute_difference_in_changes_between_members_as_percent_of_their_mean_size": 14.3}}}, {"quantity": "C 1s binding energy from the Fermi level, in eV", "methods_and_checks": ["Plane-wave PAW DFT in VASP 6.6.1, as the difference of total energies with and without a core hole, corrected on a surface for the hole's periodic images. Each functional takes the same structure, which r²SCAN+rVV10 in our DFT code relaxed, mostly from a learned potential's proposal. Each element's binding energies are tied to one measured line, so the functionals' agreement on their size shows little, and it's their changes between members that test them. The runs have a frozen core, and on our test molecules r²SCAN's 2p shifts of Al, Si, P and S were on average 6 to 7% larger than all-electron PySCF's, by up to 0.6 eV, and some metals' were off by as large a share or more. A small shift whose initial- and final-state parts nearly cancel can be off by a larger one. A member with unlike atoms of an element gives the sort that its note names. Unless the quantity names an element, that atom can be of another element from one member to the next, as the one that binds comes first. Outside metals each face has its own zero, its vacuum level, so a change of binding energy between faces includes that of their potentials, and spectra wouldn't show it as it stands. Members can differ in their site and coverage, and their own records have the known errors."], "members": [{"member": "Co(CO)3(NO)", "note": "1s of C in Co(CO)3(NO), bonded to O and Co, and to Cu of the surface; its sort is unchecked against measurements", "r²SCAN": 286.11, "RPBE": 285.95, "PBEsol": 286.16}, {"member": "CoCp(CO)2", "note": "1s of C in CoCp(CO)2, bonded to O and Co, and to Cu of the surface; its sort is unchecked against measurements", "r²SCAN": 285.92, "RPBE": 285.83, "PBEsol": 286.06}], "agreement": {"margin": 0.1, "all methods": {"on_each_member's_sign": {"agree": 2, "disagree": 0}, "on_each_pair's_order": {"agree": 0, "disagree": 0, "too_close_to_tell": 1}}, "RPBE against r²SCAN": {"on_each_member's_sign": {"agree": 2, "disagree": 0}, "on_each_pair's_order": {"agree": 1, "disagree": 0}, "mean_difference": -0.125, "mean_absolute_difference_as_percent_of_the_mean_size": 0.0, "mean_absolute_difference_in_changes_between_members_as_percent_of_their_mean_size": 36.8}, "PBEsol against r²SCAN": {"on_each_member's_sign": {"agree": 2, "disagree": 0}, "on_each_pair's_order": {"agree": 0, "disagree": 0, "too_close_to_tell": 1}, "mean_difference": 0.095, "mean_absolute_difference_as_percent_of_the_mean_size": 0.0, "mean_absolute_difference_in_changes_between_members_as_percent_of_their_mean_size": 47.4}}}, {"quantity": "shift from the substrate's own line, of a surface atom that the species has changed, in eV", "methods_and_checks": ["Plane-wave PAW DFT in VASP 6.6.1, as the difference of total energies with and without a core hole, corrected on a surface for the hole's periodic images. Each functional takes the same structure, which r²SCAN+rVV10 in our DFT code relaxed, mostly from a learned potential's proposal. Each element's binding energies are tied to one measured line, so the functionals' agreement on their size shows little, and it's their changes between members that test them. The runs have a frozen core, and on our test molecules r²SCAN's 2p shifts of Al, Si, P and S were on average 6 to 7% larger than all-electron PySCF's, by up to 0.6 eV, and some metals' were off by as large a share or more. A small shift whose initial- and final-state parts nearly cancel can be off by a larger one. A member with unlike atoms of an element gives the sort that its note names. Unless the quantity names an element, that atom can be of another element from one member to the next, as the one that binds comes first. Outside metals each face has its own zero, its vacuum level, so a change of binding energy between faces includes that of their potentials, and spectra wouldn't show it as it stands. Members can differ in their site and coverage, and their own records have the known errors."], "members": [{"member": "Co(CO)3(NO)", "note": "2p3/2 of surface Cu bonded to 9 Cu, and to N of the species; its sort is unchecked against measurements", "r²SCAN": -0.15, "RPBE": -0.13, "PBEsol": -0.12}, {"member": "CoCp(CO)2", "note": "2p3/2 of surface Cu bonded to 9 Cu, and to C of the species; its sort is unchecked against measurements", "r²SCAN": 0.34, "RPBE": 0.32, "PBEsol": 0.32}], "agreement": {"margin": 0.1, "all methods": {"on_each_member's_sign": {"agree": 2, "disagree": 0}, "on_each_pair's_order": {"agree": 1, "disagree": 0}}, "RPBE against r²SCAN": {"on_each_member's_sign": {"agree": 2, "disagree": 0}, "on_each_pair's_order": {"agree": 1, "disagree": 0}, "mean_difference": 0.0, "mean_absolute_difference_as_percent_of_the_mean_size": 8.2, "mean_absolute_difference_in_changes_between_members_as_percent_of_their_mean_size": 8.2}, "PBEsol against r²SCAN": {"on_each_member's_sign": {"agree": 2, "disagree": 0}, "on_each_pair's_order": {"agree": 1, "disagree": 0}, "mean_difference": 0.005, "mean_absolute_difference_as_percent_of_the_mean_size": 10.2, "mean_absolute_difference_in_changes_between_members_as_percent_of_their_mean_size": 10.2}}}]}